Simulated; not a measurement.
{"formula": "NiIn2Se4", "space_group": "P1", "property": "electric field gradients and quadrupole couplings", "method": {"name": "r²SCAN+rVV10", "program": "our DFT code", "known_error": "In our tests on 74 crystals, none a known magnet or with a U, 83 quadrupole couplings lay typically 10% from the measured ones, but small ones can be far off, and in four salts with nearly degenerate d orbitals Fe's Mössbauer splittings were mostly 1.6 to 3 times too large."}, "notes": ["The gradients are for atoms at rest. Vzz is the tensor's principal value of largest size. A coupling is the size of eQVzz/h, for the isotope's tabulated quadrupole moment Q (Stone, IAEA, INDC(NDS)-0833, 2021). A site's number counts its element's sites in the structure's order.", "Spin–orbit coupling is left out, which can move the gradients at and beside In. In our tests it moved some heavy elements' by next to nothing, and Bi's in Bi₂Se₃ by over half.", "The gradient at Ni is less sure than the known error says. In our repeats of gradients over 0.3 × 10²¹ V/m² that passed our other checks, our DFT code's and VASP's sizes differed by over a quarter at 17 of 48 sites of Ni and 12 of 44 of Ir, against 4% of all others.", "The gradients are those of the magnetic state, whose order, uneven filling of the orbitals or slight distortion can give a site a gradient or an asymmetry that the structure's symmetry forbids. Where it makes a site's atoms differ, the largest is given. An NQR line leaves out the hyperfine field of that order, which would split it.", "The remaining notes are on the crystal's structure and ground state.", "Without a U, the gap in r²SCAN+rVV10 of a compound with moments on an open d shell can be several times too narrow.", "r²SCAN+rVV10 can choose the wrong magnetic order, or give one to a crystal that really has none."], "structure": {"cell": {"a": 5.506, "b": 5.706, "c": 6.931, "alpha": 67.49, "beta": 66.91, "gamma": 89.94}, "sites": [["Ni", "1a", 0, 0, 0], ["In", "1a", 0.4731, 0.492, 0.0034], ["In", "1a", 0.7101, 0.2314, 0.5074], ["Se", "1a", 0.0836, 0.6388, 0.271], ["Se", "1a", 0.302, 0.3971, 0.7334], ["Se", "1a", 0.5859, 0.0695, 0.2492], ["Se", "1a", 0.8863, 0.8656, 0.7539]], "relaxed_in": "r²SCAN+rVV10", "starting_structure": "a calculated one from the Open Quantum Materials Database"}, "values": {"sites": {"Ni": {"Vzz_1e21_V_per_m2": 5.82, "asymmetry": 0.57, "isotope": "61Ni", "quadrupole_coupling_size_MHz": 22.8, "highest_NQR_line_MHz": 12.0}, "In1": {"Vzz_1e21_V_per_m2": -1.31, "asymmetry": 0.7, "Vzz_axis": "towards a neighbouring Se", "isotope": "115In", "quadrupole_coupling_size_MHz": 24.5, "highest_NQR_line_MHz": 3.91}, "In2": {"Vzz_1e21_V_per_m2": 1.77, "asymmetry": 0.19, "Vzz_axis": "at 23° to its shortest bond (to Se)", "isotope": "115In", "quadrupole_coupling_size_MHz": 33.1, "highest_NQR_line_MHz": 5.49}, "Se1": {"Vzz_1e21_V_per_m2": -17.0, "asymmetry": 0.44}, "Se2": {"Vzz_1e21_V_per_m2": -18.6, "asymmetry": 0.32}, "Se3": {"Vzz_1e21_V_per_m2": -17.6, "asymmetry": 0.22}, "Se4": {"Vzz_1e21_V_per_m2": -17.5, "asymmetry": 0.29}}}, "ground_state": {"method": "r²SCAN+rVV10", "program": "our DFT code", "energy_above_hull_meV_per_atom": 51, "magnetic_order": "antiferromagnetic"}, "notes_on_the_results": {"notes": ["By Löwdin's projections, In1's p orbital along the axis of Vzz holds 0.54 electrons, and the two across it 0.53 each on average; In2's p orbital along the axis of Vzz holds 0.53 electrons, and the two across it 0.54 each on average. These counts move charge from anions to cations, so they compare only between sites with like neighbours, and to about 0.03 electron. In our tests an imbalance of under 0.2 electron followed the gradient poorly.", "The remaining notes are on the crystal's structure and ground state.", "The crystal's relaxation began in space group I-4 with 7 atoms in the primitive cell, and didn't keep that symmetry."]}, "run_times": {"this_property": ["Our DFT code, r²SCAN+rVV10 single point with electric field gradients (14 atoms, 126 k-points, spin-polarised): 2.2 min on 16 vCPUs (AMD EPYC).", "Our DFT code, r²SCAN+rVV10 single point (14 atoms, 126 k-points, spin-polarised): 2.4 min on 16 vCPUs (AMD EPYC).", "Together these used 74 vCPU-minutes."]}}